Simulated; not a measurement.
{"formula": "InGaF4", "space_group": "C2/c", "property": "spin–orbit splittings at the band edges", "method": {"name": "r²SCAN with spin–orbit coupling", "program": "dft", "known_error": "In our tests on 11 semiconductors with no atom heavier than tellurium, r²SCAN's split-off energies were typically 5% under the measured ones (in Carrier and Wei, arXiv:cond-mat/0403409), while its gaps are usually too narrow, and its spin splittings have had only one test against measurement (Sakano et al., arXiv:1205.3005)."}, "notes": ["The bands, and so the gap, were made self-consistent with spin–orbit coupling, with no atom moved.", "The crystal has an inversion, which with time reversal keeps every level twofold, so no band's spins are split.", "Coordinates of k are in the reciprocal axes of the conventional cell.", "The remaining notes are on the crystal's structure and ground state.", "The gap of a halide in r²SCAN is typically 25 to 35% too narrow, by our tests."], "values": {"r²SCAN_gap_without_the_coupling_eV": 2.95, "r²SCAN_gap_with_the_coupling_eV": 2.93, "valence_top_at": "Γ", "conduction_bottom_at": "near k = (0.49, 0, 0.04)", "valence_spin_splitting_meV": 0, "valence_spin_splitting_coefficient_α_eV_Å": 0, "conduction_spin_splitting_meV": 0, "conduction_spin_splitting_coefficient_α_eV_Å": 0}, "structure": {"cell": {"a": 7.802, "b": 10.678, "c": 4.916, "beta": 113.86}, "sites": [["In", "4e", 0, 0.1474, 0.25], ["Ga", "4e", 0, 0.5815, 0.25], ["F", "8f", 0.1476, 0.2995, 0.6795], ["F", "8f", 0.1454, 0.448, 0.1632]], "relaxed_in": "r²SCAN", "starting_structure": "a calculated one from the Alexandria database"}, "ground_state": {"method": "r²SCAN", "program": "dft", "energy_above_hull_meV_per_atom": 31, "magnetic_order": "none"}, "notes_on_the_results": {"notes": ["Without the coupling, neither edge is a threefold level that lies clear of the other bands, so no split-off energy is given.", "The remaining notes are on the crystal's structure and ground state.", "Another structure of this formula, one from OQMD in space group C2/c too but with its atoms arranged differently, lies 31 meV per atom below the crystal."]}, "run_times": {"this_property": ["r²SCAN+SOC single point with band energies (12 atoms, 60 k-points, with a search for the band edges over many further k-points): 15 s on 16 vCPUs (AMD EPYC)."]}}